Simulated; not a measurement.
{"material": "amorphous Sb₂₈Se₆₂Te₁₀", "nominal_atomic_percent": {"Sb": 28.0, "Se": 62.0, "Te": 10.0}, "how_its_cells_were_made": "A learned potential (a NEP) cooled 6 melts of about 100 atoms (starting temperature 1200 K) at 0.7 K/ps, under 0.3 GPa, and another, PET-MAD, annealed them. VASP, in r²SCAN+rVV10 without spin, then relaxed each glass's atoms and volume at 0 K. The melts were cooled under a load, which was chosen to bring six trial glasses near their measured densities. So fast a quench leaves more disorder than a real glass has, and the composition may really crystallise or unmix.", "cell": "Number 2 of 6. One cell's values scatter about the glass's.", "atoms_in_the_cell": {"Sb": 28, "Se": 62, "Te": 10}, "structure": {"method": "A learned potential's quench, last relaxed in r²SCAN+rVV10 by our DFT code.", "cubic_cell_side_angstrom": 14.527, "positions_angstrom": {"Sb": [[14.22, 1.41, 8.92], [13.96, 11.73, 7.7], [7.3, 10.56, 2.89], [0.63, 2.23, 2.08], [0.94, 11.22, 13.45], [4.25, 10.41, 11.64], [2.56, 7.3, 1.57], [10.49, 1.35, 8.1], [11.28, 8.47, 8.11], [12.17, 12.36, 0.51], [0.72, 8.98, 10.22], [0.4, 5.14, 8.26], [10.98, 9.75, 3.67], [1.71, 1.69, 6.0], [5.61, 4.34, 7.42], [4.13, 2.34, 3.09], [4.27, 8.4, 8.26], [7.51, 1.83, 5.28], [9.06, 5.27, 5.85], [12.88, 6.48, 4.85], [4.35, 10.25, 5.1], [9.97, 5.28, 1.85], [11.74, 10.37, 11.86], [13.61, 5.74, 0.81], [1.87, 5.72, 12.59], [8.06, 9.6, 10.05], [6.9, 2.13, 10.35], [10.04, 6.63, 11.37]], "Se": [[14.35, 13.93, 0.12], [4.08, 0.83, 5.22], [12.6, 4.42, 3.34], [9.97, 10.25, 1.22], [14.0, 11.4, 10.99], [2.6, 10.65, 9.42], [5.59, 0.86, 12.36], [5.44, 8.14, 10.6], [0.32, 3.74, 11.92], [8.52, 3.42, 12.27], [8.79, 12.28, 1.67], [5.55, 0.5, 8.43], [11.35, 7.09, 0.57], [2.27, 3.33, 8.07], [8.85, 8.8, 12.37], [11.72, 11.63, 6.25], [8.86, 7.14, 9.11], [0.1, 7.61, 2.34], [9.3, 6.88, 3.78], [13.2, 2.47, 6.64], [5.57, 10.18, 14.35], [4.66, 3.75, 10.67], [14.12, 6.91, 12.96], [9.18, 14.02, 6.53], [11.6, 3.55, 9.99], [5.49, 3.54, 0.07], [6.95, 12.06, 11.22], [14.06, 9.08, 7.68], [1.47, 14.31, 7.91], [12.23, 14.24, 9.15], [5.86, 10.33, 7.23], [5.37, 8.24, 3.68], [0.72, 6.19, 5.92], [13.28, 10.05, 14.44], [10.65, 1.07, 1.07], [6.27, 4.17, 4.88], [1.29, 11.91, 5.92], [2.1, 4.88, 0.62], [10.96, 12.73, 12.81], [9.0, 0.22, 10.13], [2.14, 6.56, 9.57], [8.85, 10.34, 5.0], [7.99, 3.68, 8.34], [2.27, 8.97, 12.75], [5.58, 12.21, 3.93], [10.52, 10.84, 9.43], [14.29, 0.07, 12.34], [8.03, 6.46, 0.34], [12.31, 7.48, 10.28], [1.98, 3.72, 3.81], [12.12, 12.13, 3.97], [2.41, 10.71, 1.43], [0.5, 11.34, 2.63], [0.21, 0.19, 3.71], [2.74, 0.86, 1.41], [3.5, 6.8, 3.97], [9.79, 2.99, 4.77], [7.16, 0.68, 2.87], [6.08, 6.81, 7.07], [3.29, 13.0, 12.79], [11.54, 5.65, 6.97], [0.74, 10.04, 4.56]], "Te": [[8.14, 1.96, 0.87], [11.93, 2.88, 14.4], [10.72, 2.12, 11.81], [7.24, 13.72, 13.19], [5.7, 5.11, 12.5], [1.72, 1.58, 11.97], [12.56, 0.63, 4.94], [7.43, 13.4, 8.4], [5.93, 5.67, 1.48], [4.57, 12.39, 0.34]]}}, "density": {"method": "The volume that VASP's r²SCAN+rVV10 gave after the learned potential's quench.", "known_error": "It was about 4% under the measured density in 32 chalcogenide glasses and films.", "g_per_cm3": 5.19}, "thermal_conductivity": {"method": "Calculated by the harmonic theory of Allen and Feldman, in r²SCAN+rVV10 without spin, by our plane-wave PAW DFT code. That relaxed the cell's atoms again at its volume, to 0.003 eV/Å, and found its force constants by perturbation theory, at 300 eV and Γ. They were interpolated to 4×4×4 wavevectors. The long-ranged forces of the Born charges are left out in this cell, where the filled and empty levels at that k-point, which may be a defect's, lie within 0.5 eV, and the levels there are smeared by 0.05 eV. A mode's diffusivity sums its couplings to the others by the heat flux, and we gave that sum's delta function a Gaussian's standard deviation of 0.32 meV, which is four spacings of the lower half of the modes. The modes have Bose–Einstein statistics, and the structure is frozen at every temperature. Anharmonicity, the long free paths of sound waves, any electrons' heat and a film's interfaces are left out.", "known_error": "It usually reads low, and it failed its check on changes. For about 35 chalcogenide glasses and films at room temperature, it gave a median of about 0.75 of the measured value, and 0.6 to 1.15 for eight in ten. Most bulk selenides read about 0.7, as did Ge₂Sb₂Te₅, the best-measured film, while one laboratory's films and two Te-rich glasses mostly read high. It followed the changes among bulk Ge–Ga–Se glasses, but among like tellurides it did worse than assuming none. Other temperatures are unchecked, and many such glasses soften or crystallise below 600 K.", "cautions": ["Some of these results are doubtful; see the notes after them."], "at_300_k_w_per_m_k": 0.168, "along_x_y_and_z_at_300_k_w_per_m_k": [0.192, 0.137, 0.176], "by_temperature_w_per_m_k": {"100 K": 0.154, "150 K": 0.162, "200 K": 0.165, "250 K": 0.167, "300 K": 0.168, "400 K": 0.169, "500 K": 0.169, "600 K": 0.17}, "notes_on_the_results": {"cautions": ["In this cell, some interpolated modes away from Γ are imaginary, and are left out."]}}, "run_times": ["r²SCAN+rVV10 relaxation, perturbation theory and Allen–Feldman sums in our DFT code (100 atoms): 1,209 s on 16 vCPUs (AMD EPYC)."]}